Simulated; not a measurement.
{"formula": "Na4UO5", "space_group": "I4/m", "property": "effective masses", "method": {"name": "r²SCAN without spin–orbit coupling or phonons, as the bare bands' conductivity masses, averaged over each edge's carriers at 300 K", "program": "The DFT code and BoltzTraP2 26.3.1"}, "notes": ["A carrier's mass is the harmonic mean over directions.", "The distance to the next band is the least at one k-point, among the states within 0.1 eV of the edge.", "Values are capped at 50 mₑ. A heavier mass is only rough, and the interpolation's noise can make it far too light.", "In reality an actinide's 5f bands are much changed by spin–orbit coupling and by correlation, which are left out, so the figures for any edge that is made of them are only a rough guide.", "Coordinates of k are in the reciprocal axes of the conventional cell.", "The remaining notes are on the crystal's structure and ground state.", "Where empty 5f levels set the gap, that in r²SCAN can be far narrower than a hybrid functional's, and we haven't tested it against measurement.", "With spin–orbit coupling a gap in r²SCAN is usually too narrow, so it needn't be nearer the real one than the gap without."], "caution": "Some of these results are doubtful; see the notes after them.", "values": {"electron_mass_mₑ": "over 50", "electron_masses_by_direction_mₑ": {"in the ab plane": "over 50", "along c": "over 50"}, "electron_density_of_states_mass_mₑ": 45, "effective_density_of_conduction_states_at_300_K_per_cm3": 7.7e+21, "conduction_bottom_at": "zone-boundary point k = (0.5, 0, 0.5)", "distance_to_the_next_conduction_band_eV": 0.52, "hole_mass_mₑ": 3.7, "hole_masses_by_direction_mₑ": {"in the ab plane": 3.6, "along c": 3.9}, "hole_density_of_states_mass_mₑ": 5.7, "effective_density_of_valence_states_at_300_K_per_cm3": 3.4e+20, "valence_top_at": "zone-boundary point k = (0.5, 0.5, 0)", "distance_to_the_next_valence_band_eV": 0.07}, "structure": {"cell": {"a": 7.487, "c": 4.633}, "sites": [["Na", "8h", 0.1953, 0.4045, 0], ["U", "2a", 0, 0, 0], ["O", "2b", 0, 0, 0.5], ["O", "8h", 0.0795, 0.7418, 0]], "relaxed_in": "r²SCAN", "starting_structure": "a calculated one from the Materials Project"}, "ground_state": {"method": "r²SCAN", "program": "dft", "energy_above_hull_meV_per_atom": 0, "magnetic_order": "none"}, "notes_on_the_results": {"notes": ["Electrons, whose edge lies at the zone-boundary point k = (0.5, 0, 0.5): 440 mₑ in the ab plane and 54 along c, with a harmonic mean of 130. Their density-of-states mass, with all bands and valleys, is 45.3 mₑ. At the edge's own wavevector, the next band lies 0.52 eV higher. Among the states within 0.1 eV of the edge, that vertical distance is no smaller.", "The remaining notes are on the crystal's structure and ground state.", "An estimate puts this formula's other structure higher. It rests on a stored DFT result in the DFT code's r²SCAN."], "on_the_method": {"known_error": "We have no test on bands as narrow as its electrons' and holes', whose masses depend strongly on the functional, and whose real carriers often hop as small polarons."}}, "run_times": {"this_property": ["r²SCAN single point with band energies, 2 runs (10 atoms, 81 k-points): 6 s (bands at 60 k-points) and 15 s (bands at 148 k-points) on 4 vCPUs (AMD EPYC).", "r²SCAN single point with band energies, 3 runs (10 atoms, 81 k-points): from 6 s (bands at 292 k-points) to 9 s (bands at 320 k-points) on 16 vCPUs, summing to 23 s.", "BoltzTraP2, band interpolation and Boltzmann transport (10 atoms, 4 bands, 460 irreducible k-points): 7 s on 4 vCPUs (Intel Xeon).", "Together these used 8.0 vCPU-minutes."]}}